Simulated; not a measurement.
{"formula": "Bi2Se3", "space_group": "P2_1/m", "property": "refractive index and optical absorption", "method": {"name": "r²SCAN+rVV10 by independent particles, moved to HSE06's gap, without excitons, local fields, phonons or spin–orbit coupling", "program": "dft", "known_error": "In our test on PbTe, whose gap spin–orbit coupling nearly closes, this method falsely made it a solar cell of 28% efficiency."}, "notes": ["If p, d or f levels of Bi form a band edge, spin–orbit coupling mixes them, which can shrink the spread between polarisations.", "The onsets share the error of HSE06's gap. In our tests on 56 compounds of Tl, Pb or Bi, HSE06 without spin–orbit coupling missed the measured gap by 0.5 eV on average, and was usually too wide.", "Coordinates of k are in the reciprocal axes of the conventional cell.", "The remaining notes are on the crystal's structure and ground state.", "Without spin–orbit coupling, the gap in r²SCAN+rVV10 of a compound of Pb, Bi or Po can be far wider than the real one, as it is in PbTe and Bi₂Te₃.", "With spin–orbit coupling a gap in r²SCAN+rVV10 is usually too narrow, so it needn't be nearer the real one than the gap without."], "caution": "Some of these results are doubtful; see the notes after them.", "structure": {"cell": {"a": 7.2, "b": 4.139, "c": 10.261, "beta": 88.39}, "sites": [["Bi", "2e", 0.0953, 0.25, 0.1455], ["Bi", "2e", 0.747, 0.25, 0.5175], ["Se", "2e", 0.0756, 0.25, 0.6666], ["Se", "2e", 0.4246, 0.25, 0.329], ["Se", "2e", 0.752, 0.25, 0.0148]], "relaxed_in": "r²SCAN+rVV10", "starting_structure": "a calculated one from the Alexandria database"}, "values": {"refractive_index_at_long_wavelengths": 3.81, "electronic_permittivity": 14.5, "refractive_index_at_589_nm": 5.15, "refractive_index_at_589_nm_by_polarisation": {"at 25° from a": 4.53, "at 23° from c": 5.33, "along b": 5.58}, "birefringence_at_long_wavelengths": 0.243, "birefringence_at_589_nm": 1.047, "abbe_number": null, "onset_of_direct_absorption_at_1_per_μm_eV": 1.52, "onset_above_band_gap_eV": 0.17, "onset_of_direct_absorption_at_10_per_μm_eV": 1.99, "direct_absorption_at_589_nm_per_μm": 17, "efficiency_of_an_ideal_solar_cell_0.5_μm_thick_by_direct_absorption_percent": 27.1}, "measured": ["Measured on Bi2Se3 (R-3m): electronic permittivity 25.6 (in the basal plane, infrared reflectivity).", "Measured on Bi2Se3 (phase not stated): electronic permittivity 29 (in the basal plane, 15 K, infrared reflectance)."], "ground_state": {"method": "r²SCAN+rVV10", "program": "dft", "energy_above_hull_meV_per_atom": 13, "magnetic_order": "none"}, "notes_on_the_results": {"notes": ["Spin–orbit coupling takes much of HSE06's gap, so this spectrum, which lacks it, may be far from the real one.", "Every transition is moved up by 0.23 eV, which makes the least direct gap 1.46 eV, as in HSE06. The band gap in HSE06 is 1.35 eV, and without phonons nothing is absorbed between the two.", "The transition across r²SCAN+rVV10's least direct gap, at a point near k = (0.22, 0, 0.35), is allowed: its Kane energy 2|p|²/m is 1.03 eV, as a mean over polarisations.", "Some polarisation reaches 1 per μm at 1.48 eV, and at 1.74 eV all of them do, a spread of 0.26 eV. The first polarisation lies at 33° from c and the last along b, 90° apart.", "Up to 8 eV, the mean ε₂, smoothed, has a peak of 34 at 3.2 eV.", "Light of 589 nm lies above the direct gap, so the index there is the real part of a complex one, which we haven't tested and which can change fast with the wavelength. The mean index rises by 0.6704 from 656 to 486 nm, for an Abbe number of 6.2, which doesn't count, since the crystal absorbs at or near those wavelengths.", "Sunlight (AM1.5G) offers 34.6 mA/cm² above the band gap of 1.35 eV, of which a film 500 nm thick on a mirror, with no reflection at its front, absorbs 28.0 by direct transitions. With only the radiative loss of a perfect absorber with that gap, a film's efficiency would be 27.1%.", "Spin–orbit coupling, which is left out, narrows the least direct gap by 0.68 eV, and may move the onsets by as much. A solar cell's efficiency could be far from this one.", "The remaining notes are on the crystal's structure and ground state.", "The crystal lies 13 meV per atom above another structure of this formula, a measured one (COD 9011965) in space group R-3m."]}, "run_times": {"this_property": ["HSE06 single point with band energies (10 atoms, 72 k-points, bands at 9 k-points): 51 s on 16 vCPUs (AMD EPYC).", "r²SCAN+rVV10 single point with independent-particle optics, 2 runs (10 atoms, 60 k-points): 23 s (1 k-point for the optics, 17 empty bands) and 9.3 min (54 empty bands) on 4 vCPUs (AMD EPYC).", "Together these used 52 vCPU-minutes."]}}